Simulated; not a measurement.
{"series": "Loss of SH from Se(SH)Z as a radical, in the gas", "what_changes": "the ligand Z, which stays", "about": "These values are gathered from the members' own records, and the series may have further members that aren't given here. A pair of members is compared in the methods that have both. The methods disagree on it if two put it in opposite orders, each by more than any stated margin, and it's otherwise too close to tell if one is within that margin. Signs are counted likewise. A percentage is null where the mean size is within the margin. Agreement between methods doesn't show that they're right.", "quantities": [{"quantity": "the reaction's enthalpy at 298 K, in kJ/mol", "methods_and_checks": ["Single points, in Gaussian bases, on PBE0-D3(BJ) structures, with shared vibrational and spin–orbit terms. CCSD(T) is in a triple-zeta basis, with MP2's correction to quadruple zeta. A member may never have been made. The check that follows covers only the members that are marked as within it. On 36 measured main-group bond enthalpies (nearly all to H, halogens or alkyls, and none of them to Ga or In), ωB97M-V is off by a mean of 10 kJ/mol (3.1%), and passes the marks that were set beforehand."], "members": [{"member": "SeH(SH) (Z = H)", "ωB97M-V": 231.5, "PBE0-D3(BJ)": 239.3, "r²SCAN-D4": 233.0, "ωB97M(2)": 235.9, "CCSD(T)": 228.1}, {"member": "SeMe(SH) (Z = Me)", "ωB97M-V": 234.5, "PBE0-D3(BJ)": 241.4, "r²SCAN-D4": 235.8, "ωB97M(2)": 240.0, "CCSD(T)": 232.6}, {"member": "SeCl(SH) (Z = Cl)", "ωB97M-V": 233.2, "PBE0-D3(BJ)": 242.1, "r²SCAN-D4": 239.4, "ωB97M(2)": 237.7, "CCSD(T)": 230.3}, {"member": "Se(SH)2 (Z = SH, sulfanyl)", "ωB97M-V": 213.5, "PBE0-D3(BJ)": 218.1, "r²SCAN-D4": 211.2, "ωB97M(2)": 216.5, "CCSD(T)": 209.5}], "agreement": {"margin": 4.0, "all methods": {"on_each_member's_sign": {"agree": 4, "disagree": 0}, "on_each_pair's_order": {"agree": 3, "disagree": 0, "too_close_to_tell": 3}}, "PBE0-D3(BJ) against ωB97M-V": {"on_each_member's_sign": {"agree": 4, "disagree": 0}, "on_each_pair's_order": {"agree": 3, "disagree": 0, "too_close_to_tell": 3}, "mean_difference": 7.05, "mean_absolute_difference_as_percent_of_the_mean_size": 3.1, "mean_absolute_difference_in_changes_between_members_as_percent_of_their_mean_size": 21.3}, "r²SCAN-D4 against ωB97M-V": {"on_each_member's_sign": {"agree": 4, "disagree": 0}, "on_each_pair's_order": {"agree": 3, "disagree": 0, "too_close_to_tell": 3}, "mean_difference": 1.68, "mean_absolute_difference_as_percent_of_the_mean_size": 1.2, "mean_absolute_difference_in_changes_between_members_as_percent_of_their_mean_size": 39.7}, "ωB97M(2) against ωB97M-V": {"on_each_member's_sign": {"agree": 4, "disagree": 0}, "on_each_pair's_order": {"agree": 3, "disagree": 0, "too_close_to_tell": 3}, "mean_difference": 4.35, "mean_absolute_difference_as_percent_of_the_mean_size": 1.9, "mean_absolute_difference_in_changes_between_members_as_percent_of_their_mean_size": 11.7}, "CCSD(T) against ωB97M-V": {"on_each_member's_sign": {"agree": 4, "disagree": 0}, "on_each_pair's_order": {"agree": 3, "disagree": 0, "too_close_to_tell": 3}, "mean_difference": -3.05, "mean_absolute_difference_as_percent_of_the_mean_size": 1.3, "mean_absolute_difference_in_changes_between_members_as_percent_of_their_mean_size": 10.5}}}, {"quantity": "the length of the bond that breaks, in Å", "methods_and_checks": ["Relaxed in PBE0-D3(BJ), in the DFT code. On 33 measured gas-phase bond lengths, PBE0-D3(BJ) is off by a mean of 0.009 Å (0.5%), and passes the marks that were set beforehand."], "members": [{"member": "SeH(SH) (Z = H)", "PBE0-D3(BJ)": 2.19}, {"member": "SeMe(SH) (Z = Me)", "PBE0-D3(BJ)": 2.184}, {"member": "SeCl(SH) (Z = Cl)", "PBE0-D3(BJ)": 2.148}, {"member": "Se(SH)2 (Z = SH, sulfanyl)", "PBE0-D3(BJ)": 2.189}]}]}